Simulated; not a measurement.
{"formula": "K2CeMgSe4", "space_group": "P2/m", "property": "Bader charges", "method": {"name": "r²SCAN+rVV10, with Bader's analysis of the density", "program": "our DFT code", "known_error": "In our tests on over 100 crystals, our DFT code's and VASP's mean charges of an element differed by 0.01 e in the median, and by about 0.3 e at most, in perchlorates, where our DFT code's match a calculation with all the electrons."}, "notes": ["Sites are numbered by element in the order of the structure's list, and are given only where an element's atoms differ by 0.05 e or more.", "A Bader charge is not an oxidation state: in a salt it's usually smaller, and in an alloy it also counts how the atoms share the space.", "Our own script averages the atoms' charges, and gives any maximum of the density on a bond between two like atoms of a non-metal or metalloid to those atoms.", "The remaining notes are on the crystal's structure and ground state.", "r²SCAN leaves the 4f electron of trivalent Ce at the Fermi level, which can make an insulator a metal. A partly filled 4f shell has several states in r²SCAN, and a calculation can end in one that is up to 0.1 eV per atom above the lowest."], "caution": "The crystal's structure or ground state is in some doubt; see the notes after the results.", "values": {"mean_charges_e": {"K": 0.79, "Ce": 1.87, "Mg": 1.69, "Se": -1.28}, "charges_of_unlike_sites_e": {"Se1": -1.24, "Se2": -1.33}, "mean_basin_volumes_Å3": {"K": 21.3, "Ce": 19.4, "Mg": 6.5, "Se": 38.6}}, "structure": {"cell": {"a": 7.049, "b": 4.2, "c": 7.919, "beta": 107.94}, "sites": [["K", "1a", 0, 0, 0], ["K", "1e", 0.5, 0.5, 0], ["Ce", "1f", 0, 0.5, 0.5], ["Mg", "1g", 0.5, 0, 0.5], ["Se", "2m", 0.2399, 0, 0.7073], ["Se", "2n", 0.2704, 0.5, 0.3015]], "relaxed_in": "r²SCAN+rVV10", "starting_structure": "a calculated one from the Alexandria database"}, "ground_state": {"method": "r²SCAN+rVV10", "program": "our DFT code", "energy_above_hull_meV_per_atom": 22, "magnetic_order": "none"}, "notes_on_the_results": {"notes": ["The remaining notes are on the crystal's structure and ground state.", "At its size, the gap in r²SCAN+rVV10 is typically 20 to 40% too narrow, by our tests, and can be under half the real one.", "Its Ce comes out tetravalent, with no moment, which is doubtful in a compound without N, O, F or Cl: in our tests Ce was trivalent in all 30 such compounds that had a gap and a measured structure, though most of their formulas ask for that. So the real crystal, if it exists, may have moments on Ce, and then a narrower gap or none, whatever the method's usual error."]}, "run_times": {"this_property": ["Our DFT code, r²SCAN+rVV10 single point with Bader charges (8 atoms, 180 k-points): 75 s on 4 vCPUs (Intel Xeon)."]}}